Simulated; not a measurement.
{"formula": "Rb2TaTe3", "space_group": "P-1", "property": "relaxed structure and formation energy", "method": {"name": "r²SCAN+rVV10", "program": "dft"}, "notes": ["The values with spin–orbit coupling rest on a further run, with no atom moved. All the others leave it out.", "The hull is built from a list of measured and predicted phases of these elements, in the same method. Most of those were relaxed by a learned potential and then loosely by DFT, which in a few left the potential's cell as it was.", "In our tests the cohesive energies of 22 transition metals missed by 0.4 eV per atom on average, and a compound carries its elements' errors in proportion.", "A label such as Rb1 counts that element's sites, in the structure's order.", "The formation energy is relative to bcc Rb, bcc Ta and trigonal Te.", "Our list of phases has no other structure of this formula, so none was compared.", "The gap in r²SCAN+rVV10 is typically 20 to 30% too narrow, by our tests."], "values": {"formation_energy_eV_per_atom": -0.865, "energy_above_hull_meV_per_atom": 44, "cohesive_energy_eV_per_atom": 3.78, "band_gap_eV": 1.27, "gap_is_direct": false, "least_direct_gap_eV": 1.31, "density_g_per_cm3": 4.91, "volume_Å3_per_atom": 41.4, "magnetic_order": "none", "formation_energy_with_spin_orbit_eV_per_atom": -0.863, "band_gap_with_spin_orbit_eV": 1.25, "least_direct_gap_with_spin_orbit_eV": 1.28, "dimensions_of_bonding": 3, "is_polar": false, "nearest_neighbours_Å": {"Ta–Te": 2.61, "Rb–Te": 3.58}, "neighbours": {"Rb1": "7 Te at 3.67 to 3.91 Å", "Rb2": "7 Te at 3.58 to 4.16 Å", "Ta": "4 Te at 2.61 to 2.68 Å and 1 Ta at 3.04 Å [TaTe₄ tetrahedron]", "Te1": "1 Ta at 2.62 Å and 5 Rb at 3.70 to 3.98 Å", "Te2": "2 Ta at 2.67 and 2.68 Å (69° apart) and 4 Rb at 3.58 to 4.16 Å", "Te3": "1 Ta at 2.61 Å and 5 Rb at 3.59 to 3.91 Å"}, "lowest_mixture_of_other_formulas": [{"formula": "Rb3TaTe4", "space_group": "Pnma", "share_of_atoms": 0.889, "formation_energy_eV_per_atom": -0.977, "structure_is_by_analogy": true}, {"formula": "Ta2Te3", "space_group": "C2/m", "share_of_atoms": 0.06, "formation_energy_eV_per_atom": -0.417, "structure_is_from": "the Materials Project"}, {"formula": "Ta21Te13", "space_group": "P6mm", "share_of_atoms": 0.051, "formation_energy_eV_per_atom": -0.295, "structure_is_from": "the Materials Project"}], "energy_above_that_mixture_meV_per_atom": 44}, "structure": {"cell": {"a": 7.656, "b": 8.093, "c": 9.313, "alpha": 73.95, "beta": 69.61, "gamma": 68.84}, "sites": [["Rb", "2i", 0.0898, 0.19, 0.1349], ["Rb", "2i", 0.375, 0.5383, 0.3046], ["Ta", "2i", 0.3799, 0.0485, 0.6591], ["Te", "2i", 0.1425, 0.3663, 0.7126], ["Te", "2i", 0.2644, 0.9136, 0.4873], ["Te", "2i", 0.3913, 0.8195, 0.918]], "relaxed_in": "r²SCAN+rVV10", "before_relaxation": {"source": "a calculated one from the Open Quantum Materials Database", "space_group": "P-1", "cell": {"a": 7.969, "b": 8.33, "c": 9.55, "alpha": 74.35, "beta": 67.91, "gamma": 66.68}, "sites": [["Rb", "2i", 0.0909, 0.1901, 0.1333], ["Rb", "2i", 0.3396, 0.5595, 0.3086], ["Ta", "2i", 0.3842, 0.0493, 0.6593], ["Te", "2i", 0.1662, 0.3725, 0.7186], ["Te", "2i", 0.2557, 0.9454, 0.487], ["Te", "2i", 0.3875, 0.8174, 0.9085]]}}, "notes_on_the_results": {"notes": ["DFT reaches this structure both by itself and after a learned potential has taken the relaxation's first steps. No distortion of lower symmetry was looked for, except any that an order of spins or orbitals brings, so the crystal may be unstable against one.", "Through its 4 Te, Ta shares an edge with 1 Ta. That count leaves out Rb.", "No moments survive from a start with parallel spins.", "The band gap is indirect, from the zone-boundary point k = (0.5, 0.5, 0.5) to Γ. The least direct gap lies at the zone-boundary point k = (0.5, 0.5, 0.5). Here k is in the reciprocal axes of the conventional cell."], "on_the_method": {"known_error": "On compounds with a large volume per atom in our tests, it missed measured formation enthalpies by 0.06 eV per atom and volumes by 1.7% on average. Its competing phases and elements may have used any of our builds. Put on one zero, their energies agreed within 0.13 meV per atom in nine of ten, but about one magnetic run in fifty ended in another state."}}, "run_times": {"relaxation_and_ground_state": ["The learned potential PET-MAD, first guess at the structure, which DFT may not use (12 atoms): 20 s on 4 vCPUs (Intel Xeon).", "r²SCAN+rVV10 single point, 2 runs (12 atoms, 3×3×3 k-mesh, spin-polarised): 9 s each on 16 vCPUs (AMD EPYC).", "r²SCAN+rVV10 single point (12 atoms, 18 k-points): 18 s on 4 vCPUs (Intel Xeon).", "r²SCAN+rVV10 relaxation, 3 runs (12 atoms): from 11 s (12 k-points, 7 steps) to 12 s (80 k-points, 2 steps) on 16 vCPUs, summing to 35 s.", "r²SCAN+rVV10 single point with band energies, 3 runs (12 atoms, 3×3×3 k-mesh): from 6 s (bands at 30 k-points) to 16 s (bands at 93 k-points) on 16 vCPUs (AMD EPYC), summing to 32 s.", "r²SCAN+rVV10+SOC single point with band energies (12 atoms, 18 k-points, bands at 10 k-points): 24 s on 16 vCPUs (Intel Xeon).", "Together these used 32 vCPU-minutes."]}}